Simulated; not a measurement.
{"formula": "Cu5GaP", "space_group": "P4/mmm", "property": "orbital make-up of the electronic states", "method": {"name": "r²SCAN, with Löwdin's projections of the states", "program": "our DFT code", "known_error": "In our tests on 61 crystals, our DFT code and VASP agreed within 0.05 eV on a centre and 1 point on a share nine times in ten, but another choice of orbitals often changes a share by 10 to 60% of itself, and typically moves a centre by 0.1 eV, or by 0.3 for an early metal's d and 0.7 for a metal's p."}, "notes": ["Our DFT code projects the states on free atoms' orbitals, made orthogonal by Löwdin's method, and our own script averages over energy, so counts and shares are approximate.", "A shell's centre is the mean energy of the middle 80% of its filled states, over all its element's atoms, and its marks are the means around their 10% and 90% points. Its count includes its share of the bonds, so a formally empty shell has one too.", "Energies are from the Fermi level, and states are counted down to −12 eV, or −17 for Ga 4s, Ga 4p and P 3p. A shell may have gaps between its marks, so its centre is a mean and needn't be a level. Weight in a distant band can pull a mark far out, and the centre too.", "Densities of states are of both spins, and are converged to about 5%, except beside narrow peaks and in dips. Those at the Fermi level are averaged over about 0.1 eV, so beside a steep edge they take in its tail.", "The rest of the states lies in shells that aren't named, such as most elements' outer s, or in no orbital, as between the atoms. Most metals' empty p shells aren't projected on, so their neighbours' counts and shares take in part of that weight."], "structure": {"cell": {"a": 3.821, "c": 6.102}, "sites": [["Cu", "1a", 0, 0, 0], ["Cu", "4i", 0, 0.5, 0.2809], ["Ga", "1c", 0.5, 0.5, 0], ["P", "1b", 0, 0, 0.5]], "relaxed_in": "r²SCAN", "starting_structure": "a calculated one from the Alexandria database"}, "values": {"filled_shells": {"Cu 3d": {"electrons_per_atom": 9.7, "centre_eV": -3.45, "lower_mark_eV": -4.9, "upper_mark_eV": -2.3}, "Ga 4s": {"electrons_per_atom": 1.4, "centre_eV": -7.32, "lower_mark_eV": -9.6, "upper_mark_eV": -1.6}, "Ga 4p": {"electrons_per_atom": 3.0, "centre_eV": -3.71, "lower_mark_eV": -7.3, "upper_mark_eV": -0.5}, "P 3p": {"electrons_per_atom": 4.3, "centre_eV": -4.92, "lower_mark_eV": -7.2, "upper_mark_eV": -0.9}}, "states_at_the_fermi_level_per_eV_per_atom": 0.29, "mean_states_per_eV_per_atom_in_ranges_from_the_fermi_level": {"−1.5 to 0 eV": 0.39, "−0.3 to 0 eV": 0.32, "0 to 0.3 eV": 0.27, "0 to 1.5 eV": 0.21}, "shares_at_the_fermi_level_percent": {"Cu 3d": 33, "Ga 4p": 23, "P 3p": 22, "Ga 4s": 5, "the rest": 17}, "states_at_the_fermi_level_per_eV_per_atom_of_its_element": {"Cu 3d": 0.13, "Ga 4s": 0.091, "Ga 4p": 0.47, "P 3p": 0.45}}, "ground_state": {"method": "r²SCAN", "program": "our DFT code", "energy_above_hull_meV_per_atom": 72, "magnetic_order": "none"}, "notes_on_the_results": {"notes": ["Within 1.5 eV of the Fermi level the density of states, per eV and atom and averaged over about 0.1 eV, is highest (0.44) at −0.90 eV. Within 1.5 eV of the Fermi level it is lowest (0.16) at +1.35 eV."]}, "run_times": {"this_property": ["Our DFT code, r²SCAN single point with density of states (7 atoms, 486 k-points, 3,179-point k-mesh for the density of states): 26 s on 4 vCPUs (AMD EPYC)."]}}